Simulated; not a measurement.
{"material": "amorphous Ge₂₈Se₃₇S₃₅", "nominal_atomic_percent": {"Ge": 28.0, "S": 35.0, "Se": 37.0}, "how_its_cells_were_made": "A learned potential (a NEP) cooled 6 melts of about 100 atoms (starting temperature 1200 K) at 0.7 K/ps, under 0.3 GPa, and another, PET-MAD, annealed them. VASP, in r²SCAN+rVV10 without spin, then relaxed each glass's atoms and volume at 0 K. The melts were cooled under a load, which was chosen to bring six trial glasses near their measured densities. So fast a quench leaves more disorder than a real glass has, and the composition may really crystallise or unmix.", "cell": "Number 1 of 6. One cell's values scatter about the glass's.", "atoms_in_the_cell": {"Ge": 28, "S": 35, "Se": 37}, "structure": {"method": "A learned potential's quench, last relaxed in r²SCAN+rVV10 by our DFT code.", "cubic_cell_side_angstrom": 14.553, "positions_angstrom": {"Ge": [[11.76, 9.68, 12.33], [12.58, 14.2, 9.79], [3.95, 14.18, 7.37], [6.57, 5.58, 7.81], [8.87, 11.03, 6.82], [7.55, 8.38, 8.12], [4.9, 0.04, 1.5], [0.81, 0.49, 11.29], [9.0, 10.77, 13.85], [13.74, 6.62, 3.5], [13.04, 3.24, 10.77], [10.41, 6.98, 2.81], [1.02, 13.17, 1.53], [6.91, 2.84, 12.58], [5.61, 11.36, 7.7], [3.28, 13.43, 13.14], [3.63, 3.55, 7.14], [10.66, 13.29, 7.28], [5.15, 5.69, 14.02], [8.79, 4.37, 5.03], [1.09, 5.75, 5.53], [12.44, 6.46, 11.46], [5.94, 2.45, 4.28], [7.45, 7.93, 0.57], [13.36, 0.23, 2.65], [11.04, 1.45, 4.97], [9.88, 3.65, 11.31], [6.81, 13.7, 13.23]], "S": [[10.11, 0.35, 3.24], [1.9, 7.03, 8.44], [11.4, 8.75, 3.84], [9.5, 8.95, 7.23], [0.67, 2.02, 12.88], [7.77, 6.61, 9.42], [14.19, 5.12, 10.9], [11.21, 3.55, 9.53], [0.69, 0.84, 1.62], [5.65, 13.39, 8.58], [7.85, 3.16, 3.4], [10.65, 0.18, 10.39], [7.86, 3.9, 7.03], [11.61, 7.66, 9.71], [2.43, 12.5, 3.13], [3.58, 10.94, 6.8], [13.61, 12.56, 2.41], [13.52, 6.39, 5.72], [7.74, 3.76, 10.69], [9.57, 9.2, 12.36], [12.8, 13.08, 7.89], [3.16, 6.71, 13.8], [9.55, 7.2, 0.76], [3.63, 0.7, 14.34], [2.97, 6.66, 11.75], [6.43, 0.79, 11.78], [7.19, 10.15, 0.42], [10.38, 11.98, 5.49], [3.83, 1.64, 8.32], [6.86, 6.88, 13.22], [4.5, 14.13, 5.23], [4.9, 3.73, 12.98], [6.84, 11.11, 5.86], [1.22, 5.72, 3.28], [3.93, 8.26, 10.88]], "Se": [[9.95, 1.71, 12.71], [5.77, 7.62, 2.2], [13.34, 0.88, 4.93], [13.38, 8.9, 2.89], [10.66, 5.43, 12.64], [4.4, 12.38, 2.18], [7.17, 14.25, 0.95], [5.14, 12.05, 12.84], [3.0, 14.36, 10.96], [2.66, 7.3, 6.34], [12.31, 9.75, 10.01], [2.25, 12.51, 7.61], [10.78, 11.02, 0.82], [6.52, 10.05, 9.45], [13.14, 7.93, 13.16], [4.71, 4.3, 5.17], [0.84, 8.73, 9.18], [8.8, 12.73, 12.51], [8.75, 6.67, 4.49], [2.52, 9.9, 10.58], [11.41, 1.11, 1.63], [10.0, 0.97, 7.0], [4.31, 2.02, 2.64], [1.3, 3.72, 6.75], [5.44, 5.33, 1.78], [1.44, 12.17, 13.97], [14.26, 1.61, 9.39], [6.14, 7.46, 6.44], [8.57, 3.02, 14.23], [12.97, 2.12, 12.9], [9.14, 12.32, 8.78], [14.02, 13.1, 11.32], [12.19, 11.66, 13.59], [12.13, 5.5, 2.16], [6.51, 0.47, 5.43], [4.6, 4.81, 8.91], [11.06, 3.8, 5.07]]}}, "density": {"method": "The volume that VASP's r²SCAN+rVV10 gave after the learned potential's quench.", "known_error": "It was about 4% under the measured density in 32 chalcogenide glasses and films.", "g_per_cm3": 3.27}, "thermal_conductivity": {"method": "Calculated by the harmonic theory of Allen and Feldman, in r²SCAN+rVV10 without spin, by our plane-wave PAW DFT code. That relaxed the cell's atoms again at its volume, to 0.003 eV/Å, and found its force constants by perturbation theory, at 300 eV and Γ. They were interpolated to 4×4×4 wavevectors, with the long-ranged forces of the Born charges. A mode's diffusivity sums its couplings to the others by the heat flux, and we gave that sum's delta function a Gaussian's standard deviation of 0.51 meV, which is four spacings of the lower half of the modes. The modes have Bose–Einstein statistics, and the structure is frozen at every temperature. Anharmonicity, the long free paths of sound waves, any electrons' heat and a film's interfaces are left out.", "known_error": "It usually reads low, and it failed its check on changes. For about 35 chalcogenide glasses and films at room temperature, it gave a median of about 0.75 of the measured value, and 0.6 to 1.15 for eight in ten. Most bulk selenides read about 0.7, as did Ge₂Sb₂Te₅, the best-measured film, while one laboratory's films and two Te-rich glasses mostly read high. It followed the changes among bulk Ge–Ga–Se glasses, but among like tellurides it did worse than assuming none. Other temperatures are unchecked, and many such glasses soften or crystallise below 600 K.", "at_300_k_w_per_m_k": 0.128, "along_x_y_and_z_at_300_k_w_per_m_k": [0.142, 0.15, 0.0924], "by_temperature_w_per_m_k": {"100 K": 0.109, "150 K": 0.119, "200 K": 0.124, "250 K": 0.126, "300 K": 0.128, "400 K": 0.13, "500 K": 0.131, "600 K": 0.131}}, "dielectric_response": {"method": "Perturbation theory in r²SCAN+rVV10 by our DFT code, on one shifted k-point, with the ions' part from the harmonic modes at Γ. One soft mode can dominate that part in a cell.", "known_error": "These weren't checked against measurements, and defect levels in a quenched cell's gap can inflate them. In 99 chalcogenide cells the electronic constant was a median 6% above that of a method in VASP, and the static one 9%.", "electronic_dielectric_constant": 4.78, "static_dielectric_constant": 6.41, "mean_born_charges_e": {"Ge": 2.39, "S": -1.11, "Se": -0.76}}, "run_times": ["r²SCAN+rVV10 relaxation, perturbation theory with a field and Allen–Feldman sums in our DFT code (100 atoms): 926 s on 16 vCPUs (AMD EPYC)."]}